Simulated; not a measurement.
{"material": "amorphous Ge₃₂Si₂₆Ti₂₂Ta₂₀ oxide", "family": "optical oxide films and glasses", "design": {"base": "Ge", "second": "Ti", "second_percent": 22, "third": "Ta", "third_percent": 20, "fourth": "Si", "fourth_percent": 26}, "nominal_atomic_percent": {"Ge": 10.32, "O": 67.74, "Si": 8.39, "Ta": 6.45, "Ti": 7.1}, "method": "One cell of this glass, which learned potentials quenched from the melt and DFT then relaxed. One cell's values scatter about the glass's. Springs kept the hot anions from pairing. So fast a quench leaves more disorder than a real glass has, and the composition may really crystallise or unmix. VASP then calculated the cells in r²SCAN+rVV10 at one k-point, without spin. A cell counts as relaxed if no force is over 0.15 eV/Å. A learned potential proposes how the ions follow a strain or a field, and directions in which it slides are pinned. That can leave one cell's modulus a fifth too high. The moduli are Voigt's averages, an upper bound. Neighbours are counted within 1.32 times the cation's usual distance to its three nearest anions, and their means are over the cations. The mean bond length averages each kind of bond's median. The formation energy is from the elements' crystals and molecules, whose runs had their own cutoff and k-meshes, with no correction. The electrons' responses are plain r²SCAN's. The spectrum is of independent electrons on a finer mesh, with the empty bands raised by HSE06's shift. Tauc's line is fitted where α is 30,000 to 200,000 per cm, and no gap is given where it ends well below the cells' lowest transitions. The index is at 633 nm, from ε∞ in a finite field, with that spectrum's dispersion.", "check_against_measurements": {"summary": "Against measurements on dense films and bulk glasses of oxides and oxynitrides, this method's mean error, and its root-mean-square error in a change, were: density 1% low and 5% (45 cases); Young's modulus 18% low and 21% (29 cases); index 1% high and 3% (34 cases); dielectric constant κ 3% low and 37% (76 cases); Tauc gap 13% low and 23% (31 cases, and 1 with no value). Over amorphous materials of all sorts, they were 1% high and 2% for 50 bond lengths, and 1% high and 13% for 53 coordination numbers. No formation energy or thermal conductivity was compared.", "properties": {"density": {"bar": "met", "least_change_taken_as_resolved": "12%"}, "Young's modulus": {"bar": "missed, with an error in a change of 21% (23% among films), against a bar of 11% and 64% for predicting no change", "least_change_taken_as_resolved": "26%"}, "refractive index": {"bar": "missed, with an error in a change of 4.1% among films, against a bar of 3.5% and 19% for predicting no change", "least_change_taken_as_resolved": "7%"}, "dielectric constant κ": {"bar": "missed, with an error in a change of 37% (45% among films), against a bar of 15% and 90% for predicting no change", "least_change_taken_as_resolved": "57%"}, "Tauc gap": {"bar": "missed, with an error in a change of 23%, against a bar of 9% and 39% for predicting no change", "least_change_taken_as_resolved": "26%"}, "mean bond length": {"bar": "missed, with an error in a change of 2.7% among films, against a bar of 2% and 22% for predicting no change", "least_change_taken_as_resolved": "4%"}, "mean coordination number": {"bar": "missed, with an error in a change of 13% (15% among films), against a bar of 10% and 69% for predicting no change", "least_change_taken_as_resolved": "17%"}}}, "atoms_in_the_cell": {"Ge": 10, "O": 67, "Si": 9, "Ta": 6, "Ti": 7}, "density_g_per_cm3": 4.178, "youngs_modulus_gpa": 73.067, "mean_coordination": 4.656, "mean_bond_length_angstrom": 1.798, "formation_energy_ev_per_atom": -2.658, "static_dielectric_constant": 9.872, "refractive_index": 1.817, "tauc_gap_ev": 4.703, "bulk_modulus_gpa": 48.058, "shear_modulus_gpa": 29.306, "electronic_dielectric_constant": 3.194, "hse06_gap_between_levels_at_gamma_ev": 4.776, "failures": [], "structure_from_the_learned_potential": {"cubic_cell_side_angstrom": 11.226, "positions_angstrom": {"Ge": [[0.242, 1.749, 10.325], [1.196, 0.688, 7.809], [9.373, 2.612, 1.039], [0.761, 8.593, 4.825], [4.047, 1.34, 7.236], [1.617, 6.022, 1.18], [1.925, 9.003, 8.028], [0.138, 5.591, 5.765], [8.819, 6.859, 7.494], [5.656, 11.127, 5.014]], "O": [[5.089, 7.173, 9.189], [0.672, 6.874, 4.688], [0.621, 7.409, 1.456], [4.091, 10.325, 4.89], [5.623, 7.489, 1.677], [8.478, 8.258, 6.514], [3.096, 6.715, 1.766], [10.756, 3.171, 11.137], [8.041, 8.177, 3.949], [0.9, 4.729, 2.116], [9.822, 5.808, 3.157], [4.949, 4.888, 1.572], [10.435, 9.265, 4.421], [1.995, 9.126, 3.699], [8.955, 7.998, 1.584], [6.9, 2.638, 1.899], [0.057, 4.252, 4.626], [8.669, 4.46, 8.839], [6.946, 10.053, 5.416], [8.61, 0.063, 3.391], [4.843, 9.293, 10.675], [2.53, 0.61, 6.715], [1.453, 1.915, 9.085], [1.407, 5.455, 6.935], [5.772, 2.836, 10.634], [8.3, 9.703, 10.452], [5.093, 5.19, 6.098], [7.347, 7.359, 10.469], [4.258, 9.714, 2.392], [3.647, 9.191, 8.205], [6.012, 7.6, 5.589], [5.998, 0.744, 3.546], [7.251, 9.833, 2.019], [1.989, 5.56, 10.766], [2.195, 9.973, 0.6], [10.907, 1.099, 7.03], [7.621, 5.435, 1.521], [5.937, 0.123, 0.692], [5.944, 3.571, 7.937], [10.708, 10.058, 1.93], [8.478, 2.233, 7.781], [3.591, 1.358, 0.322], [0.216, 4.679, 9.071], [4.281, 0.966, 8.918], [5.512, 0.9, 6.426], [9.862, 6.074, 11.143], [1.325, 9.039, 6.406], [10.839, 8.907, 10.666], [3.613, 4.979, 8.397], [0.702, 1.027, 0.586], [9.929, 3.272, 2.538], [7.103, 5.71, 4.188], [3.719, 2.993, 6.78], [1.142, 10.406, 8.721], [4.578, 6.27, 3.817], [6.202, 9.545, 8.476], [9.614, 7.4, 8.923], [8.799, 10.862, 7.807], [8.794, 1.022, 1.049], [6.982, 1.077, 9.512], [10.065, 1.097, 9.531], [6.441, 4.987, 10.135], [8.34, 3.49, 11.059], [7.195, 6.353, 7.948], [9.78, 5.799, 6.486], [1.609, 7.485, 8.825], [2.575, 0.36, 2.981]], "Si": [[10.827, 4.527, 3.084], [4.582, 4.252, 7.297], [3.191, 10.205, 3.561], [6.531, 6.445, 9.433], [5.728, 6.131, 4.949], [4.571, 6.338, 2.212], [9.563, 1.051, 7.954], [7.34, 8.504, 5.416], [4.92, 8.786, 9.113]], "Ta": [[9.173, 7.936, 10.782], [7.314, 3.098, 9.097], [5.613, 9.371, 1.199], [6.496, 4.106, 0.832], [1.845, 5.616, 8.822], [9.209, 9.6, 2.964]], "Ti": [[7.571, 10.576, 9.095], [8.219, 6.491, 2.87], [5.108, 1.167, 10.54], [7.242, 0.688, 2.17], [0.606, 9.103, 0.884], [9.937, 4.67, 10.096], [2.324, 0.446, 1.165]]}}, "structure_relaxed_by_dft": {"cubic_cell_side_angstrom": 11.133, "positions_angstrom": {"Ge": [[0.552, 1.71, 10.693], [1.366, 0.566, 8.111], [9.211, 2.702, 0.889], [0.846, 8.553, 4.722], [4.03, 1.322, 7.118], [1.419, 6.257, 0.846], [1.92, 8.782, 7.87], [0.077, 5.487, 5.584], [8.673, 6.341, 7.463], [5.882, 10.938, 5.082]], "O": [[5.048, 7.343, 9.469], [0.451, 6.884, 4.591], [0.356, 7.646, 0.506], [4.471, 9.958, 4.731], [5.405, 7.648, 1.412], [8.586, 7.913, 6.608], [2.846, 6.945, 1.585], [10.551, 3.037, 10.843], [8.206, 8.13, 3.996], [0.828, 5.03, 1.943], [9.673, 5.735, 3.128], [4.743, 5.066, 1.525], [10.62, 9.422, 4.056], [2.309, 8.799, 3.815], [8.846, 7.881, 1.566], [6.804, 2.823, 1.996], [0.182, 4.194, 4.399], [8.384, 4.39, 8.483], [7.275, 9.989, 5.524], [8.702, 0.218, 3.287], [4.713, 9.884, 10.299], [2.486, 0.528, 6.782], [1.652, 1.819, 9.352], [1.4, 5.433, 6.713], [5.7, 2.765, 10.637], [7.244, 9.583, 10.809], [5.022, 5.208, 5.897], [7.566, 7.125, 10.261], [4.102, 9.888, 2.062], [3.646, 8.989, 7.883], [6.085, 7.626, 5.523], [6.132, 0.915, 3.784], [7.104, 9.824, 2.288], [1.957, 5.45, 10.522], [1.836, 10.179, 0.445], [10.888, 0.901, 7.534], [7.466, 5.566, 1.396], [5.885, 0.386, 0.908], [5.938, 3.442, 7.781], [10.336, 10.036, 1.406], [8.888, 2.058, 8.85], [3.541, 1.38, 0.487], [0.32, 4.297, 8.75], [4.092, 1.204, 8.851], [5.517, 0.655, 6.556], [10.019, 5.549, 0.005], [1.085, 9.042, 6.384], [9.978, 8.849, 10.049], [3.665, 4.865, 8.184], [0.966, 1.496, 1.214], [9.879, 3.289, 2.364], [6.931, 5.717, 4.04], [3.803, 2.918, 6.444], [1.321, 10.086, 8.892], [4.467, 6.576, 3.678], [6.171, 9.35, 8.178], [9.733, 6.454, 8.89], [8.828, 10.578, 8.354], [8.556, 1.134, 0.91], [6.673, 0.992, 9.331], [10.6, 0.386, 10.117], [6.182, 4.962, 10.038], [8.128, 3.624, 10.915], [6.921, 6.334, 7.849], [9.593, 5.411, 6.264], [1.602, 7.287, 8.679], [2.56, 0.244, 3.327]], "Si": [[10.76, 4.543, 2.91], [4.639, 4.166, 7.06], [3.385, 9.984, 3.541], [6.399, 6.43, 9.381], [5.603, 6.251, 4.804], [4.335, 6.569, 2.056], [9.751, 0.709, 8.679], [7.52, 8.39, 5.496], [4.831, 8.887, 8.973]], "Ta": [[9.326, 7.31, 10.881], [7.146, 2.994, 9.178], [5.778, 9.508, 0.993], [6.29, 4.215, 0.851], [1.873, 5.407, 8.587], [9.157, 9.63, 2.859]], "Ti": [[7.255, 10.377, 9.195], [8.121, 6.483, 2.851], [4.889, 1.081, 10.483], [7.16, 0.904, 2.252], [0.184, 9.549, 0.011], [9.869, 4.532, 9.589], [2.422, 0.399, 1.501]]}}, "run_times": ["melt and quench on the learned potential PET-MAD-S 1.6 (with VASP's single points, to correct its pressure), 6 runs (96 to 103 atoms): 7,819 to 9,837 s each on 4 vCPUs (AMD EPYC).", "r²SCAN+rVV10 relaxation in VASP, 6 runs (96 to 103 atoms): 1,436 to 5,153 s each on 16 vCPUs (AMD EPYC, Intel Xeon).", "r²SCAN response to a field in VASP, 4 runs (96 to 99 atoms): 1,287 to 2,978 s each on 16 vCPUs (AMD EPYC, Intel Xeon).", "r²SCAN+rVV10 force constants in VASP, 4 runs (96 to 99 atoms): 926 to 1,595 s each on 16 vCPUs (AMD EPYC).", "r²SCAN+rVV10 elastic constants in VASP, 6 runs (96 to 103 atoms): 1,757 to 2,960 s each on 16 vCPUs (AMD EPYC, Intel Xeon).", "HSE06 levels in VASP, 4 runs (96 to 99 atoms): 237 to 378 s each on 16 vCPUs (AMD EPYC, Intel Xeon).", "r²SCAN optical spectrum in VASP, 4 runs (96 to 99 atoms): 547 to 957 s each on 16 vCPUs (AMD EPYC, Intel Xeon).", "r²SCAN response to a field in VASP (again, by damped steps, as the Born charges had missed their sum rule), 2 runs (96 to 99 atoms): 1,726 to 1,823 s each on 16 vCPUs (Intel Xeon)."]}